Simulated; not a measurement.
{"formula": "Ag2SiS3", "space_group": "Cc", "property": "second-order optical susceptibility", "method": {"name": "r²SCAN perturbation theory to third order, for the electrons at low frequency with the ions held", "program": "The DFT code, with our own scripts for the figures over directions", "known_error": "In our tests on 17 crystals with gaps over 1.5 eV in r²SCAN, a main entry was typically 15% from the one measured with infrared light and at worst 3 times it, in NaNO₂, and small entries were far rougher."}, "notes": ["The response has local fields but no excitons, and keeps r²SCAN's own gap, which is about 1.9 eV on its k-mesh, though a mesh can miss the band edges.", "d is half of χ⁽²⁾, in Voigt's notation with x along a, y along b and z normal to both. Symmetry, and Kleinman's at low frequency, gives the entries that aren't listed, and all change sign in the inverted crystal.", "A powder's d is Kurtz and Perry's root mean square over orientations, which ignores phase matching. The largest d is a size, without its sign.", "The remaining notes are on the crystal's structure and ground state.", "r²SCAN puts Cu's and Ag's filled d levels too high, so such a compound's gap is typically 0.6 to 1.1 eV too narrow, and can close."], "caution": "The crystal's structure or ground state is in some doubt; see the notes after the results.", "values": {"powder_d_pm_per_V": 12.8, "largest_d_with_pump_and_harmonic_polarised_alike_pm_per_V": 21.4, "light_polarised_for_that_d": "at θ = 61° from z and φ = 118° from x", "d_pm_per_V": {"d12": 12.7, "d32": -11.3, "d11": -10.7, "d33": -5.07, "d13": 4.46, "d31": -4.41}, "refractive_indices_for_light_polarised": {"at θ = 78° from z and φ = 180° from x": 2.443, "at θ = 12° from z and φ = 0° from x": 2.501, "along b": 2.541}, "miller_ratio_pm_per_V": 0.09}, "structure": {"cell": {"a": 6.601, "b": 12.344, "c": 6.428, "beta": 103.86}, "sites": [["Ag", "4a", 0, 0.0999, 0], ["Ag", "4a", 0.0319, 0.2621, 0.5146], ["Si", "4a", 0.4778, 0.0792, 0.4841], ["S", "4a", 0.1036, 0.4399, 0.3373], ["S", "4a", 0.1292, 0.282, 0.9156], ["S", "4a", 0.1543, 0.0806, 0.4098]], "relaxed_in": "r²SCAN", "starting_structure": "a calculated one from the Open Quantum Materials Database"}, "ground_state": {"method": "r²SCAN", "program": "dft", "energy_above_hull_meV_per_atom": 14, "magnetic_order": "none"}, "notes_on_the_results": {"notes": ["Miller's ratio is the powder's d over the cube of the mean linear susceptibility. The run bounds its own numerical error at 0.15 pm/V in an entry of d.", "The remaining notes are on the crystal's structure and ground state.", "Started from a learned potential's guess instead, DFT relaxes the crystal into another form, with space group Cc and 20.89 Å³ per atom, which is 10 meV per atom lower.", "Another structure of this formula, one from the Materials Project in space group P2_1/c, lies 11 meV per atom below the crystal."]}, "run_times": {"this_property": ["r²SCAN DFPT Raman tensors and χ⁽²⁾ with their ground state (12 atoms, 4×4×4 k-mesh, 6×6×6 k-mesh for the density and further k-points of its own for the field's response): 6.0 min on 16 vCPUs (Intel Xeon)."]}}